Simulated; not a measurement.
{"formula": "KLaCdBr6", "space_group": "P-31c", "property": "effective masses", "method": {"name": "r²SCAN+rVV10 without spin–orbit coupling or phonons, as the bare bands' conductivity masses, averaged over each edge's carriers at 300 K", "program": "The DFT code and BoltzTraP2 26.3.1", "known_error": "We have no test on bands as narrow as its holes', whose masses depend strongly on the functional, and whose real carriers often hop as small polarons, while in our tests the electrons' masses of 12 semiconductors were 8% off HSE06's."}, "notes": ["A carrier's mass is the harmonic mean over directions.", "The distance to the next band is the least at one k-point, among the states within 0.1 eV of the edge.", "Coordinates of k are in the reciprocal axes of the conventional cell.", "The remaining notes are on the crystal's structure and ground state.", "The gap of a halide in r²SCAN+rVV10 is typically 25 to 35% too narrow, by our tests."], "caution": "Some of these results are doubtful; see the notes after them.", "structure": {"cell": {"a": 7.365, "c": 13.72}, "sites": [["K", "2b", 0, 0, 0], ["La", "2c", "1/3", "2/3", 0.25], ["Cd", "2d", "2/3", "1/3", 0.25], ["Br", "12i", 0.0171, 0.374, 0.6302]], "relaxed_in": "r²SCAN+rVV10", "starting_structure": "a calculated one from the Alexandria database"}, "values": {"electron_mass_mₑ": 1.3, "electron_masses_by_direction_mₑ": {"in the ab plane": 0.96, "along c": 5.6}, "electron_density_of_states_mass_mₑ": 1.3, "effective_density_of_conduction_states_at_300_K_per_cm3": 3.8e+19, "conduction_bottom_at": "Γ", "distance_to_the_next_conduction_band_eV": 0.0, "hole_mass_mₑ": 7.8, "hole_masses_by_direction_mₑ": {"in the ab plane": 9.1, "along c": 6.0}, "hole_density_of_states_mass_mₑ": 15, "effective_density_of_valence_states_at_300_K_per_cm3": 1.4e+21, "valence_top_at": "near k = (0.39, −0.17, 0.44)", "distance_to_the_next_valence_band_eV": 0.0}, "ground_state": {"method": "r²SCAN+rVV10", "program": "dft", "energy_above_hull_meV_per_atom": 71, "magnetic_order": "none"}, "notes_on_the_results": {"notes": ["With spin–orbit coupling the valence top is at Γ, so the holes' masses may differ from these."]}, "run_times": {"this_property": ["r²SCAN+rVV10 single point with band energies, 5 runs (18 atoms, 18 k-points): from 10 s (bands at 17 k-points) to 1.7 min (bands at 320 k-points) on 16 vCPUs (Intel Xeon), summing to 4.1 min.", "r²SCAN+rVV10 single point with band energies (18 atoms, 18 k-points, bands at 1 k-point): 22 s on 4 vCPUs (Intel Xeon).", "BoltzTraP2, band interpolation and Boltzmann transport (18 atoms, 26 bands, 331 irreducible k-points): 8 s on 4 vCPUs (AMD EPYC).", "Together these used 67 vCPU-minutes."]}}